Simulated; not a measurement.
{"material": "amorphous Sb₁₄Sn₁₀Te₇₆", "family": "infrared chalcogenide glasses", "design": {"base": "Te", "second": "Sn", "second_percent": 10, "third": "Sb", "third_percent": 14, "fourth": null, "fourth_percent": 0}, "nominal_atomic_percent": {"Sb": 14.0, "Sn": 10.0, "Te": 76.0}, "method": "One cell of this glass, which learned potentials quenched from the melt and DFT then relaxed. One cell's values scatter about the glass's. The melts were cooled under a load, which was chosen to bring six trial glasses near their measured densities. So fast a quench leaves more disorder than a real glass has, and the composition may really crystallise or unmix. VASP then calculated the cells in r²SCAN+rVV10 at one k-point, without spin. A cell counts as relaxed if no force is over 0.15 eV/Å. A learned potential proposes how the ions follow a strain or a field, and directions in which it slides are pinned. That can leave one cell's modulus a fifth too high. The moduli are Voigt's averages, an upper bound. Neighbours are counted within 0.4 Å of the sum of their covalent radii but not across four-membered rings, and their means are over the atoms. The mean bond length averages each kind of bond's median. The formation energy is from the elements' crystals and molecules, whose runs had their own cutoff and k-meshes, with no correction. The electrons' responses are plain r²SCAN's. The spectrum is of independent electrons on a finer mesh, with the empty bands raised by HSE06's shift. Tauc's line is fitted where α is 100,000 to 400,000 per cm. The index is at 1550 nm, from that spectrum alone. The index leaves out the defects' absorption, below the Tauc gap or under 0.25 eV in r²SCAN. A nearly gapless cell's index can be a fifth from the others'.", "check_against_measurements": {"summary": "Against measurements on chalcogenide films and glasses, this method's mean error, and its root-mean-square error in a change, were: density 3% low and 4% (32 cases, and 1 with no value); Young's modulus 14% low and 20% (32 cases); index 7% high and 11% (18 cases); dielectric constant κ 4% high and 24% (8 cases, and 2 with no value); Tauc gap 22% low and 29% (27 cases). Over amorphous materials of all sorts, they were 1% high and 2% for 50 bond lengths, and 1% high and 13% for 53 coordination numbers. Between like materials the Tauc gap did no better than predicting no change. There were too few cases to judge dielectric constant κ. No formation energy or thermal conductivity was compared.", "properties": {"density": {"bar": "met", "least_change_taken_as_resolved": "10%"}, "Young's modulus": {"bar": "missed, with an error in a change of 20%, against a bar of 13% and 44% for predicting no change", "least_change_taken_as_resolved": "22%"}, "refractive index": {"bar": "missed, with an error in a change of 11%, against a bar of 3.5% and 22% for predicting no change", "least_change_taken_as_resolved": "13%"}, "mean bond length": {"bar": "missed, with an error in a change of 2.7% among films, against a bar of 2% and 22% for predicting no change", "least_change_taken_as_resolved": "4%"}, "mean coordination number": {"bar": "missed, with an error in a change of 13% (15% among films), against a bar of 10% and 69% for predicting no change", "least_change_taken_as_resolved": "17%"}}, "failed": {"Tauc gap, between like materials": "an error in a change of 29%, against a bar of 9% and 24% for predicting no change"}}, "atoms_in_the_cell": {"Sb": 14, "Sn": 10, "Te": 76}, "density_g_per_cm3": 5.97, "youngs_modulus_gpa": 21.806, "mean_coordination": 2.6, "mean_bond_length_angstrom": 2.92, "formation_energy_ev_per_atom": 0.017, "refractive_index": 5.226, "bulk_modulus_gpa": 19.182, "shear_modulus_gpa": 8.32, "hse06_gap_between_levels_at_gamma_ev": 0.289, "failures": ["It gave no response to a field. Its gap in r²SCAN is under 0.25 eV, which is too narrow for a finite field."], "structure_from_the_learned_potential": {"cubic_cell_side_angstrom": 15.019, "positions_angstrom": {"Sb": [[5.566, 12.847, 13.672], [0.912, 7.355, 7.353], [0.455, 5.414, 0.725], [14.55, 7.415, 11.072], [1.801, 1.715, 12.547], [9.719, 13.595, 3.047], [11.262, 13.806, 6.729], [11.683, 7.559, 11.533], [6.292, 3.112, 14.446], [5.368, 13.432, 9.534], [11.843, 2.318, 8.684], [0.097, 0.519, 7.037], [6.69, 6.901, 3.067], [13.556, 13.931, 10.572]], "Sn": [[3.486, 4.597, 3.052], [11.844, 10.466, 14.898], [0.649, 9.216, 2.739], [7.701, 3.399, 5.341], [3.424, 13.397, 5.537], [3.915, 1.84, 7.772], [2.071, 1.736, 3.722], [11.417, 5.061, 5.283], [12.428, 10.077, 8.136], [3.457, 5.403, 13.039]], "Te": [[6.682, 1.027, 8.168], [0.411, 0.039, 14.64], [11.869, 0.377, 2.433], [3.822, 3.202, 10.645], [14.381, 5.514, 8.913], [2.601, 14.251, 8.258], [8.302, 10.137, 10.035], [11.573, 4.863, 2.367], [2.804, 6.193, 9.232], [3.208, 10.228, 13.977], [5.724, 9.074, 11.013], [3.285, 15.006, 1.081], [14.675, 1.448, 10.157], [5.572, 6.704, 8.827], [0.777, 11.612, 1.017], [0.548, 6.21, 3.629], [12.412, 7.769, 5.649], [9.087, 7.194, 0.646], [0.976, 12.701, 12.052], [7.834, 3.022, 9.947], [10.191, 9.203, 2.404], [8.691, 9.039, 13.583], [14.553, 2.202, 1.153], [14.988, 7.971, 14.59], [10.575, 14.876, 9.385], [6.385, 4.122, 2.446], [9.973, 1.308, 12.236], [14.249, 3.908, 4.678], [12.302, 7.28, 14.44], [7.203, 9.903, 4.454], [0.25, 9.418, 9.165], [6.284, 5.779, 13.454], [12.685, 7.899, 2.812], [12.451, 1.588, 6.004], [14.882, 10.572, 5.188], [9.992, 2.481, 2.369], [8.541, 6.277, 5.071], [7.44, 12.839, 11.543], [0.417, 4.41, 12.789], [11.485, 10.89, 10.834], [4.637, 1.039, 4.92], [5.353, 4.595, 6.765], [2.931, 8.222, 11.961], [3.461, 12.331, 2.303], [5.129, 9.052, 0.605], [5.814, 1.727, 11.909], [13.21, 12.433, 1.679], [11.286, 7.217, 8.504], [11.512, 11.665, 4.342], [3.097, 6.486, 0.81], [5.713, 10.08, 6.933], [9.544, 3.932, 7.832], [3.576, 9.392, 3.575], [10.021, 12.573, 14.142], [13.036, 3.342, 13.92], [14.029, 12.853, 7.955], [8.649, 8.063, 8.146], [3.47, 14.241, 12.039], [6.441, 12.783, 6.929], [6.029, 0.36, 2.098], [11.804, 4.655, 11.364], [2.532, 10.21, 6.086], [7.276, 14.919, 14.626], [9.506, 3.422, 14.392], [8.881, 14.918, 5.336], [6.391, 12.342, 3.159], [4.028, 10.816, 9.618], [1.467, 3.248, 6.409], [9.919, 11.245, 6.748], [9.038, 5.076, 11.989], [11.715, 14.771, 13.653], [13.775, 10.667, 12.455], [7.399, 10.804, 0.503], [4.406, 6.732, 4.962], [0.645, 14.323, 4.467], [3.376, 2.805, 14.839]]}}, "structure_relaxed_by_dft": {"cubic_cell_side_angstrom": 15.186, "positions_angstrom": {"Sb": [[5.514, 13.152, 13.955], [0.941, 7.482, 7.614], [0.445, 5.543, 0.784], [15.071, 7.125, 11.319], [2.065, 1.675, 12.702], [9.452, 13.872, 2.945], [11.395, 13.931, 6.562], [12.247, 7.573, 11.759], [6.473, 3.27, 14.395], [5.407, 13.583, 9.757], [12.191, 2.437, 8.689], [0.166, 0.451, 7.182], [6.739, 6.774, 2.929], [13.466, 14.102, 10.643]], "Sn": [[3.429, 4.583, 3.134], [11.653, 10.588, 15.062], [0.356, 9.514, 3.03], [7.9, 3.433, 5.408], [3.537, 13.527, 5.679], [4.047, 1.911, 7.576], [2.125, 1.652, 3.826], [11.563, 5.062, 5.163], [12.399, 10.354, 8.416], [3.417, 5.442, 13.166]], "Te": [[6.828, 1.147, 8.029], [0.971, 15.049, 0.009], [11.619, 0.437, 2.302], [3.852, 3.114, 10.781], [14.771, 5.383, 9.082], [2.709, 14.55, 8.378], [8.322, 10.121, 10.026], [11.596, 4.807, 2.212], [2.941, 6.263, 9.361], [3.338, 10.376, 14.25], [5.734, 9.234, 11.072], [3.512, 14.986, 1.219], [14.709, 1.452, 10.2], [5.656, 6.926, 9.024], [0.581, 11.747, 1.159], [0.619, 6.258, 3.789], [12.386, 7.781, 5.833], [9.427, 7.171, 0.64], [0.507, 12.807, 12.291], [7.961, 3.091, 9.848], [10.467, 9.14, 2.475], [8.834, 9.097, 13.866], [14.863, 2.045, 1.363], [0.047, 8.114, 14.844], [10.718, 0.067, 9.368], [6.3, 4.051, 2.32], [10.181, 1.347, 12.058], [14.413, 3.919, 4.7], [12.581, 7.33, 14.542], [7.062, 9.969, 4.551], [0.09, 9.403, 9.505], [6.229, 5.962, 13.478], [12.999, 7.852, 2.947], [12.762, 1.587, 6.017], [14.878, 10.591, 5.594], [9.85, 2.639, 2.196], [8.685, 6.32, 4.908], [7.369, 12.832, 11.789], [0.32, 4.332, 13.091], [11.415, 11.376, 10.998], [4.754, 0.997, 4.873], [5.607, 4.75, 6.895], [3.016, 8.44, 12.238], [3.356, 12.336, 2.478], [5.223, 9.136, 0.704], [6.062, 1.788, 11.8], [13.157, 12.611, 1.586], [11.121, 7.552, 8.463], [11.684, 11.86, 4.403], [3.13, 6.471, 0.87], [5.669, 10.349, 7.021], [9.781, 4.058, 7.627], [3.274, 9.478, 3.741], [9.995, 12.944, 14.465], [13.503, 2.606, 14.2], [14.18, 12.988, 8.046], [8.527, 8.341, 7.851], [3.406, 14.237, 12.246], [6.58, 13.024, 7.152], [7.04, 0.292, 2.11], [11.837, 4.822, 11.297], [2.466, 10.306, 6.329], [7.352, 0.105, 14.547], [9.517, 3.77, 14.221], [8.977, 15.137, 5.413], [6.315, 12.307, 3.213], [4.014, 11.051, 9.76], [1.553, 3.207, 6.443], [10.021, 11.408, 6.773], [9.11, 5.306, 11.88], [11.85, 14.929, 13.612], [13.639, 10.833, 12.607], [7.489, 10.809, 0.604], [4.559, 6.619, 5.017], [0.751, 14.375, 4.637], [3.53, 2.809, 14.876]]}}, "run_times": ["melt and quench on a learned NEP in LAMMPS, and an anneal on PET-MAD-S 1.6, 6 runs (100 atoms): 649 to 1,001 s each on 4 vCPUs (AMD EPYC, Intel Xeon).", "r²SCAN+rVV10 relaxation in VASP, 6 runs (100 atoms): 761 to 1,771 s each on 16 vCPUs (AMD EPYC, Intel Xeon).", "a step, with no result, 4 runs: 69 to 137 s each on 16 vCPUs (AMD EPYC, Intel Xeon).", "r²SCAN+rVV10 elastic constants in VASP, 6 runs (100 atoms): 914 to 1,877 s each on 16 vCPUs (AMD EPYC, Intel Xeon).", "HSE06 levels in VASP, 4 runs (100 atoms): 173 to 328 s each on 16 vCPUs (AMD EPYC, Intel Xeon).", "r²SCAN optical spectrum in VASP, 4 runs (100 atoms): 514 to 926 s each on 16 vCPUs (AMD EPYC, Intel Xeon)."]}